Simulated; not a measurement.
{"formula": "LiGaSi2O6", "space_group": "P2_1/c", "property": "Bader charges", "method": {"name": "r²SCAN, with Bader's analysis of the density", "program": "our DFT code", "known_error": "In our tests on over 100 crystals, our DFT code's and VASP's mean charges of an element differed by 0.01 e in the median, and by about 0.3 e at most, in perchlorates, where our DFT code's match a calculation with all the electrons."}, "notes": ["Sites are numbered by element in the order of the structure's list, and are given only where an element's atoms differ by 0.05 e or more.", "A Bader charge is not an oxidation state: in a salt it's usually smaller, and in an alloy it also counts how the atoms share the space.", "Our own script averages the atoms' charges, and gives any maximum of the density on a bond between two like atoms of a non-metal or metalloid to those atoms.", "The remaining notes are on the crystal's structure and ground state.", "The gap in r²SCAN is typically 20 to 30% too narrow, by our tests."], "structure": {"cell": {"a": 9.166, "b": 8.599, "c": 5.234, "beta": 102.33}, "sites": [["Li", "4e", 0.2487, 0.0069, 0.0161], ["Ga", "4e", 0.2503, 0.6502, 0.0179], ["Si", "4e", 0.0482, 0.1594, 0.2732], ["Si", "4e", 0.4503, 0.1603, 0.6969], ["O", "4e", 0.1095, 0.2323, 0.0283], ["O", "4e", 0.1153, 0.5122, 0.8055], ["O", "4e", 0.1352, 0.668, 0.2963], ["O", "4e", 0.3657, 0.6668, 0.738], ["O", "4e", 0.3767, 0.5045, 0.2338], ["O", "4e", 0.3947, 0.2183, 0.3958]], "relaxed_in": "r²SCAN", "starting_structure": "a measured one from the Crystallography Open Database"}, "values": {"mean_charges_e": {"Li": 0.91, "Ga": 2.07, "Si": 3.34, "O": -1.61}, "charges_of_unlike_sites_e": {"O1": -1.7, "O2": -1.58, "O3": -1.55, "O4": -1.55, "O5": -1.58, "O6": -1.7}, "mean_basin_volumes_Å3": {"Li": 3.3, "Ga": 6.9, "Si": 2.7, "O": 14.2}}, "ground_state": {"method": "r²SCAN", "program": "our DFT code", "energy_above_hull_meV_per_atom": 12, "magnetic_order": "none"}, "run_times": {"this_property": ["Our DFT code, r²SCAN single point with Bader charges (40 atoms, 112 k-points): 25 s on 16 vCPUs (AMD EPYC)."]}}